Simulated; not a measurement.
{"formula": "CeCo3B2", "space_group": "P6/mmm", "property": "optical response and colour of a metal", "method": {"name": "r²SCAN", "program": "dft", "known_error": "In our tests on 21 metals, its reflectance near 633 nm missed the measured one by 4 percentage points in the median, but by 19 to 28 in copper, TiN and AuAl₂, and in an earlier test by 38 in VN."}, "notes": ["The spectrum is that of independent particles, without local fields or spin–orbit coupling. The free electrons' damping isn't calculated, but taken as 0.1 eV. The transitions between bands are smeared by 0.1 eV, and their lifetimes, which would smooth peaks and dips, are left out.", "A reflectance is a flat surface's at normal incidence, and the colour is that of its mirror reflection in daylight. They and ε are means over polarisations. The film is free-standing and has that mean ε, and the sunlight is AM1.5G. The sphere is far smaller than the wavelength, and a value for a range is a mean over photon energy.", "The lowest plasmon is taken as the first energy at which ε₁ rises through zero with an ε₂ under 2, or under 5 if that zero is sharp. The strongest peak of energy loss can lie far higher. Over 8 eV ε₁ often grazes zero, so the plasmon can be many eV wide, and another zero could have counted. Its energy hasn't been tested against measurement.", "The remaining notes are on the crystal's structure and ground state.", "r²SCAN leaves the 4f electron of trivalent Ce at the Fermi level, which can make an insulator a metal. A partly filled 4f shell has several states in r²SCAN, and a calculation can end in one that is up to 0.1 eV per atom above the lowest.", "r²SCAN can give a metal moments that are too large, or that the real one lacks, and can choose the wrong order."], "caution": "Some of these results are doubtful; see the notes after them.", "values": {"unscreened_plasma_energy_of_free_electrons_eV": 2.92, "polarisation_of_plasmon_and_onset": "along c", "lowest_plasmon_eV": 13.72, "interband_onset_eV": null, "reflectance_percent": {"450 nm": 56, "550 nm": 56, "633 nm": 56, "650 nm": 56}, "permittivity_at_633_nm": {"ε1": 5.6, "ε2": 28}, "interband_ε2": {"0.5 eV": 29, "0.75 eV": 36, "1 eV": 36, "1.25 eV": 35, "1.5 eV": 29, "2 eV": 27, "3 eV": 15, "5 eV": 9.3}, "colour_CIELAB": {"L*": 80, "a*": -1, "b*": 1, "C*": 1}, "sunlight_absorbed_by_an_opaque_piece_percent": 43, "daylight_through_a_10_nm_film_percent": 17, "width_of_hyperbolic_range_eV": null, "absorption_of_a_small_sphere_in_water_um2_per_um3": {"400 to 700 nm": 12, "700 to 1350 nm": 3.7}, "mean_interband_ε2_from_800_to_2500_nm": 34}, "structure": {"cell": {"a": 5.124, "c": 2.897}, "sites": [["Ce", "1a", 0, 0, 0], ["Co", "3g", 0.5, 0, 0.5], ["B", "2c", "1/3", "2/3", 0]], "relaxed_in": "r²SCAN", "starting_structure": "a measured one from the Crystallography Open Database"}, "ground_state": {"method": "r²SCAN", "program": "dft", "energy_above_hull_meV_per_atom": 0, "magnetic_order": "ferrimagnetic"}, "notes_on_the_results": {"notes": ["The free electrons' plasma energy is 2.92 eV (2.3 across c and 3.9 along c). The plasmon is given for light polarised along c, where the crystal conducts best. That polarisation's ε₁ first rises through zero at 0.50 eV, but with an ε₂ of 32 that is too damped to count as a plasmon. The lowest zero that is sharp, or has little loss, is the plasmon at 13.72 eV.", "Up to 8 eV, the mean ε₂ of the transitions between bands has a local peak of 36 at 1.0 eV. For light polarised along c, the ε₂ of the transitions between bands is already over 1 at 0.3 eV, the lowest energy that is looked at, so no onset is given. A clear window, in which it stays under 1 just above the plasmon, is looked for only where the plasmon lies under 5 eV.", "At 633 nm, depending on the polarisation, the reflectance runs from 55 to 58%, a contrast of 3 points.", "The absorption of a small sphere of it in water has no strong, clear peak between 0.5 and 5 eV, but rises to 50 μm² per μm³ by 5 eV. The sphere's plasmon needs ε₁ near −3.5 and a small ε₂.", "From 3.11 eV to 5.45 eV, ε₁ is negative for one polarisation and positive for another, and that is the widest of several such stretches. But to count as hyperbolic it has to be larger in size than ε₂ in both, and no such range is 0.05 eV wide. Within that stretch it comes nearest at 4.96 eV, where ε is −1.1 + 9.4i across c and 2.2 + 9.4i along c.", "These are the figures of the magnetic order that is given, and can change much with that order. The plasma energy and colour can be far off if the moments are false. Correlation, which makes the electrons of a narrow f band heavier, is left out, so the real plasma energies are probably lower. Its magnetic order, with its orbitals, has less symmetry than the structure, and so adds to any difference between polarisations. Domains, or warmth, would average that part out. r²SCAN misplaces the f levels of Ce, so the transitions from or to them are unreliable.", "The order of its spins splits polarisations that the structure makes alike, so its contrast between polarisations and any hyperbolic range may owe something to that order, and aren't given as values.", "The remaining notes are on the crystal's structure and ground state.", "In its magnetic order, a distortion strains the crystal by up to 0.3%, which is averaged out in the structure that is given."]}, "run_times": {"this_property": ["r²SCAN single point with independent-particle optics (6 atoms, 1,700 k-points, 50 empty bands, spin-polarised): 5.8 min on 16 vCPUs (AMD EPYC)."]}}